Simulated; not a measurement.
{"formula": "C12H8MnN4S2", "space_group": "C2/c", "property": "surface energy and band edges", "of": {"face": "(0 1 0)", "termination": "4 H (out of MnH4S2), with 2 C at 0.89 Å, 2 C at 0.98 Å, 2 C at 2.06 Å, 2 C at 2.23 Å, 2 H at 2.34 Å, C2N2 at 3.31 Å, 2 H at 4.35 Å, MnS2 (out of MnH4S2) at 5.04 Å and 2 C at 6.02 Å beneath it as cut"}, "method": {"name": "r²SCAN+rVV10 on a slab, with HSE06 for the band edges that are marked so", "program": "dft", "known_error": "Magnets with a gap are untested, and on ten faces of other crystals ionisation energies were on average 0.8 eV too low in r²SCAN and 0.4 eV off in HSE06, and up to 1.7 and 1.1 too low."}, "notes": ["The slab was started in the crystal's magnetic order, and no other was tried at the face.", "The band edges are the crystal's own, and leave out the face's states in the gap.", "Layers, chains or molecules can stay where the learned potential left them, with forces under the limit, so the outer atoms' moves are unsure.", "The moments are sizes, for each element's outermost atoms, however deep those lie. Each is within a sphere whose radius is about 0.4 of its atom's shortest bond, so a change in that bond at the face changes the value by that alone.", "The cut isn't flat, but goes round some atoms.", "The cut breaks no bond between nearest neighbours.", "The slab's atoms weren't shaken in DFT, so any distortion that orders the orbitals at the face may have been missed. In our tests with a U on six faces whose ions have a choice of orbitals, shaking lowered two surface energies, by 12 and 23%.", "The slab is bare and stoichiometric. A learned potential (PET-OMat) chose its cut and starting positions, from which r²SCAN+rVV10 relaxed it, with its middle held. A reconstruction may have been missed.", "The remaining notes are on the crystal's structure and ground state.", "Without a U, the gap in r²SCAN+rVV10 of a compound with moments on an open d shell can be several times too narrow.", "r²SCAN+rVV10 can choose the wrong magnetic order, or give one to a crystal that really has none."], "values": {"surface_energy_J_per_m2": 0.26, "ionisation_energy_eV": 2.83, "electron_affinity_eV": 1.29, "ionisation_energy_hse06_eV": 3.93, "electron_affinity_hse06_eV": 0.87, "gap_at_face_eV": 0.68, "empty_surface_states_below_conduction_bottom_eV": 0.85, "tensile_surface_stress_averaged_over_directions_N_per_m": 0.1, "outer_atoms_move_out_from_slab_middle_A": {"H": -0.1}, "moment_within_spheres_of_topmost_atoms_μB": {"Mn": 3.99}, "their_moment_within_spheres_in_the_crystal_μB": {"Mn": 4.02}}, "structure": {"cell": {"a": 7.519, "b": 15.917, "c": 10.505, "beta": 91.04}, "sites": [["Mn", "4e", 0, 0.0904, 0.25], ["C", "8f", 0.0844, 0.2316, 0.889], ["C", "8f", 0.0877, 0.2792, 0.2198], ["C", "8f", 0.1592, 0.1531, 0.8697], ["C", "8f", 0.1749, 0.3527, 0.1849], ["C", "8f", 0.1801, 0.3019, 0.8536], ["C", "8f", 0.2001, 0.0302, 0.551], ["N", "8f", 0.1492, 0.0143, 0.1321], ["N", "8f", 0.1602, 0.2031, 0.1995], ["H", "8f", 0.0454, 0.2384, 0.569], ["H", "8f", 0.0895, 0.0966, 0.8963], ["H", "8f", 0.1155, 0.4138, 0.1993], ["H", "8f", 0.1289, 0.3648, 0.868], ["S", "8f", 0.2345, 0.4072, 0.5607]], "relaxed_in": "r²SCAN+rVV10", "starting_structure": "a measured one from the Crystallography Open Database", "slab": {"atoms": 162, "thickness_A": 23.9, "surface_cell": {"a": 7.52, "b": 10.51, "gamma": 89.0}}}, "ground_state": {"method": "r²SCAN+rVV10", "program": "dft", "energy_above_hull_meV_per_atom": 216, "magnetic_order": "antiferromagnetic"}, "run_times": {"this_property": ["The learned potential PET-OMat, first guess at the structure, which DFT may not use (54 atoms): 27 s on 4 vCPUs (AMD EPYC).", "The learned potential PET-OMat, screening and relaxations of candidate slabs, 6 runs: from 9 s (at most 96 atoms) to 31 min (at most 200 atoms, 12 faces) on 16 vCPUs (AMD EPYC), summing to 46 min.", "r²SCAN+rVV10 relaxation in a fixed cell, 6 runs (spin-polarised, cell with vacuum): from 3.7 min (162 atoms, 9 k-points, 7 steps) to 9.2 min (162 atoms, 4 k-points, 9 steps) on 16 vCPUs (Intel Xeon), summing to 33 min.", "r²SCAN+rVV10 single point, 12 runs (spin-polarised): from 27 s (54 atoms, 24 k-points) to 3.5 min (108 atoms, 6 k-points, cell with vacuum) on 16 vCPUs (Intel Xeon), summing to 21 min.", "r²SCAN+rVV10 single point with band energies, 4 runs (spin-polarised): from 19 s (54 atoms, 12 k-points, bands at 1 k-point) to 5.3 min (162 atoms, 9 k-points, bands at 20 k-points, cell with vacuum) on 16 vCPUs (Intel Xeon), summing to 15 min.", "HSE06 single point with band energies (54 atoms, 12 k-points, bands at 3 k-points, spin-polarised): 2.6 min on 16 vCPUs (Intel Xeon).", "HSE06 single point, 3 runs (108 atoms, spin-polarised, cell with vacuum): from 5.5 min (4 k-points) to 8.6 min (6 k-points) on 16 vCPUs (Intel Xeon), summing to 21 min.", "Together these used 37 vCPU-hours.", "These runs were for 3 cuts of its faces together."]}}